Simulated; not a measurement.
{"formula": "SrCaGe2O6", "space_group": "C2/c", "property": "relaxed structure and formation energy", "method": {"name": "r²SCAN", "program": "dft", "known_error": "On oxides and halides in our tests, it missed measured formation enthalpies by 0.07 eV per atom and volumes by 1% on average. Its competing phases and elements may have used one too. Put on one zero, their energies agreed within 0.13 meV per atom in nine of ten, but about one magnetic run in fifty ended in another state."}, "notes": ["A learned potential took the relaxation's first steps, and DFT finished it. No distortion of lower symmetry was looked for, except any that an order of spins or orbitals brings, so the crystal may be unstable against one.", "The hull is built from a list of measured and predicted phases of these elements, in the same method. Most of those were relaxed by a learned potential and then loosely by DFT, which in a few left the potential's cell as it was.", "A label such as O1 counts that element's sites, in the structure's order.", "Our list of phases has no other structure of this formula, so none was compared.", "The gap in r²SCAN is typically 20 to 30% too narrow, by our tests."], "values": {"formation_energy_eV_per_atom": -2.466, "energy_above_hull_meV_per_atom": 63, "cohesive_energy_eV_per_atom": 5.33, "band_gap_eV": 3.61, "gap_is_direct": false, "least_direct_gap_eV": 3.72, "density_g_per_cm3": 4.27, "volume_Å3_per_atom": 14.35, "magnetic_order": "none", "dimensions_of_bonding": 3, "is_polar": false, "nearest_neighbours_Å": {"Ge–O": 1.7, "Ca–O": 2.27, "Sr–O": 2.4}, "neighbours": {"Sr": "6 O (2 at 2.40, 2 at 2.48 and 2 at 2.55 Å) [SrO₆ octahedron, angles 67 to 109°]", "Ca": "6 O (2 at 2.27, 2 at 2.49 and 2 at 2.51 Å) [CaO₆ octahedron, uneven bonds, angles 68 to 106°]", "Ge": "4 O (1 at 1.70, 1 at 1.73 and 2 at 1.83 Å) [GeO₄ tetrahedron, angles 105 to 117°]", "O1": "1 Ge at 1.70 Å, 1 Ca at 2.27 Å and 1 Sr at 2.40 Å", "O2": "1 Ge at 1.73 Å, 2 Sr at 2.48 and 2.55 Å and 1 Ca at 2.49 Å", "O3": "2 Ge at 1.83 Å (126° apart) and 1 Ca at 2.51 Å"}, "shortest_distances_of_other_pairs_Å": {"Ge–Ge": 3.26, "Sr–Ca": 3.4, "Sr–Sr": 3.43, "Ca–Ge": 3.48, "Sr–Ge": 3.64}, "lowest_mixture_of_other_formulas": [{"formula": "CaGeO3", "space_group": "I4_1/a", "share_of_atoms": 0.5, "formation_energy_eV_per_atom": -2.536, "structure_is_from": "the Materials Project"}, {"formula": "SrGeO3", "space_group": "P-1", "share_of_atoms": 0.5, "formation_energy_eV_per_atom": -2.521, "structure_is_from": "the Materials Project"}], "energy_above_that_mixture_meV_per_atom": 63}, "structure": {"cell": {"a": 10.411, "b": 10.349, "c": 5.386, "beta": 98.54}, "sites": [["Sr", "4e", 0, 0.1025, 0.25], ["Ca", "4e", 0, 0.6972, 0.25], ["Ge", "8f", 0.2086, 0.4114, 0.273], ["O", "8f", 0.1213, 0.2848, 0.1356], ["O", "8f", 0.1241, 0.1035, 0.6796], ["O", "8f", 0.1575, 0.4486, 0.575]], "relaxed_in": "r²SCAN", "before_relaxation": {"source": "a calculated one from the Alexandria database", "space_group": "C2/c", "cell": {"a": 10.517, "b": 10.438, "c": 5.486, "beta": 99.13}, "sites": [["Sr", "4e", 0, 0.1034, 0.25], ["Ca", "4e", 0, 0.6968, 0.25], ["Ge", "8f", 0.2086, 0.4115, 0.2718], ["O", "8f", 0.121, 0.2849, 0.1334], ["O", "8f", 0.1236, 0.1028, 0.6765], ["O", "8f", 0.1567, 0.4481, 0.5722]]}}, "notes_on_the_results": {"notes": ["The formation energy is relative to fcc Sr (ferromagnetic in r²SCAN, unlike the real metal; the moments lower it by about 8 meV per atom), fcc Ca, diamond Ge and O₂ molecules.", "No moments survive from a start with parallel spins.", "The band gap is indirect, from the zone-boundary point k = (0, 1, 0) to Γ. The least direct gap lies at Γ. Here k is in the reciprocal axes of the conventional cell."]}, "run_times": {"relaxation_and_ground_state": ["The learned potential PET-MAD, first guess at the structure, which DFT may not use (20 atoms): 10 s on 4 vCPUs (Intel Xeon).", "r²SCAN single point (20 atoms, 30 k-points, spin-polarised): 21 s on 4 vCPUs (AMD EPYC).", "r²SCAN single point (20 atoms, 144 k-points): 9 s on 16 vCPUs (AMD EPYC).", "r²SCAN relaxation (20 atoms, 30 k-points, 6 steps): 9 s on 16 vCPUs (AMD EPYC).", "r²SCAN single point with band energies (20 atoms, 30 k-points, bands at 90 k-points): 13 s on 16 vCPUs (AMD EPYC).", "r²SCAN single point with band energies, 2 runs (20 atoms, 30 k-points): 13 s (bands at 10 k-points) and 16 s (bands at 20 k-points) on 4 vCPUs (AMD EPYC).", "Together these used 12 vCPU-minutes."]}}